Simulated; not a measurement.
{"material": "amorphous Al₄₂Si₃₆Hf₂₂ oxynitride with 21% N", "nominal_atomic_percent": {"Al": 16.03, "Hf": 8.4, "N": 12.98, "O": 48.85, "Si": 13.74}, "how_its_cells_were_made": "The learned potential PET-MAD-S 1.6 cooled 6 melts of about 100 atoms (starting temperature 3800 to 4500 K) at 83 to 98 K/ps, with its pressure corrected to DFT's, to 45% of their starting temperature, and then to 300 K in a few ps. VASP, in r²SCAN+rVV10 without spin, then relaxed each glass's atoms and volume at 0 K. Springs kept the hot anions from pairing. So fast a quench leaves more disorder than a real glass has, and the composition may really crystallise or unmix.", "cell": "Number 2 of 6. One cell's values scatter about the glass's.", "atoms_in_the_cell": {"Al": 15, "Hf": 9, "N": 13, "O": 49, "Si": 14}, "structure": {"method": "A learned potential's quench, last relaxed in r²SCAN+rVV10 by our DFT code.", "cubic_cell_side_angstrom": 10.532, "positions_angstrom": {"Al": [[2.22, 2.52, 6.24], [8.78, 10.2, 1.73], [6.21, 6.98, 7.79], [4.31, 8.93, 9.19], [6.72, 7.87, 4.86], [8.76, 2.22, 3.76], [5.23, 5.76, 3.88], [0.8, 5.25, 10.24], [10.52, 10.39, 3.94], [3.86, 6.11, 9.87], [1.32, 7.11, 6.21], [5.62, 3.87, 8.41], [0.3, 7.92, 1.45], [2.99, 6.9, 2.33], [6.54, 9.6, 7.19]], "Hf": [[4.76, 0.15, 4.32], [9.06, 7.72, 9.23], [0.4, 4.93, 3.15], [3.24, 3.44, 3.22], [9.66, 1.04, 6.72], [5.46, 8.5, 1.89], [7.12, 10.12, 9.94], [7.82, 2.91, 0.26], [4.79, 1.03, 0.76]], "N": [[7.3, 4.03, 9.15], [1.27, 0.55, 2.83], [3.06, 0.9, 6.64], [4.07, 10.26, 2.32], [7.26, 8.57, 8.61], [9.26, 1.51, 2.08], [4.73, 2.07, 3.76], [5.17, 9.57, 0.07], [9.15, 10.0, 10.43], [5.49, 2.28, 7.48], [1.92, 8.35, 2.21], [3.68, 1.63, 9.48], [9.76, 9.01, 2.8]], "O": [[9.27, 2.13, 9.67], [0.36, 7.5, 7.84], [2.88, 9.86, 4.48], [6.64, 6.18, 4.7], [7.09, 9.83, 1.55], [4.14, 4.77, 4.92], [2.37, 5.35, 2.98], [5.26, 5.28, 7.32], [9.23, 4.56, 6.99], [3.12, 3.7, 7.13], [0.85, 3.23, 2.16], [9.22, 6.39, 3.16], [4.27, 4.33, 9.68], [4.97, 10.17, 8.02], [0.66, 10.51, 5.64], [0.4, 2.7, 6.59], [9.79, 5.39, 9.39], [1.7, 3.79, 10.03], [4.01, 6.83, 0.89], [0.07, 0.32, 8.31], [7.87, 6.34, 8.08], [2.09, 6.33, 9.48], [9.76, 3.58, 4.37], [2.03, 2.88, 4.58], [6.28, 2.35, 1.61], [8.4, 8.28, 5.08], [0.81, 1.16, 0.29], [2.23, 8.63, 6.61], [8.81, 7.22, 0.65], [0.4, 8.12, 10.21], [5.21, 4.41, 2.72], [4.37, 7.21, 3.35], [7.72, 0.42, 7.71], [9.17, 0.76, 4.68], [6.5, 1.45, 10.03], [2.78, 6.25, 6.66], [6.73, 6.86, 2.04], [0.64, 5.28, 5.37], [6.02, 9.15, 3.83], [2.6, 8.93, 9.16], [0.54, 6.01, 1.33], [6.27, 0.35, 5.82], [5.94, 8.13, 6.42], [8.16, 2.39, 6.36], [4.81, 7.23, 8.89], [8.31, 4.62, 1.44], [7.27, 3.02, 3.92], [3.44, 2.72, 1.21], [0.4, 7.68, 4.78]], "Si": [[6.84, 1.59, 6.79], [4.23, 1.18, 7.92], [9.52, 7.84, 4.04], [8.55, 4.89, 8.42], [2.21, 10.07, 6.01], [2.46, 9.85, 2.73], [3.14, 3.1, 10.15], [1.48, 7.83, 9.03], [5.96, 2.99, 3.07], [0.45, 1.65, 1.82], [10.24, 4.06, 5.88], [3.78, 5.04, 6.48], [10.13, 0.74, 9.81], [8.16, 6.2, 1.77]]}}, "density": {"method": "The volume that VASP's r²SCAN+rVV10 gave after the learned potential's quench.", "known_error": "It was 4% from the measured density (root mean square) in 45 oxide glasses and dense films.", "g_per_cm3": 4.79}, "thermal_conductivity": {"method": "Calculated by the harmonic theory of Allen and Feldman, in r²SCAN+rVV10 without spin, by our plane-wave PAW DFT code. That relaxed the cell's atoms again at its volume, to 0.003 eV/Å, and found its force constants by perturbation theory, at 500 eV and Γ. They were interpolated to 4×4×4 wavevectors, with the long-ranged forces of the Born charges. A mode's diffusivity sums its couplings to the others by the heat flux, and we gave that sum's delta function a Gaussian's standard deviation of 1.5 meV, which is four spacings of the lower half of the modes. The modes have Bose–Einstein statistics, and the structure is frozen at every temperature. Anharmonicity, the long free paths of sound waves, any electrons' heat and a film's interfaces are left out.", "known_error": "It usually reads low, and it failed its check on films. For about 55 bulk oxide glasses at room temperature, it gave a median 0.8 of the measured value, and 0.65 to 1.1 for eight in ten. About a quarter of those were measured as diffusivities, which we multiplied by our own heat capacities. For 19 oxide and nitride films the median was 0.8 too, but that range was 0.5 to 1.6, and it predicted the changes between one laboratory's films no better than assuming none. In–Zn and In–Ga–Zn oxides read 0.45 to 0.75, and no oxide of Hf or Zr could be checked. Other temperatures are nearly unchecked, and the cold values can be much lower still, as Si₃N₄'s was at 100 K.", "at_300_k_w_per_m_k": 0.902, "along_x_y_and_z_at_300_k_w_per_m_k": [0.885, 0.954, 0.867], "by_temperature_w_per_m_k": {"100 K": 0.388, "150 K": 0.573, "200 K": 0.715, "250 K": 0.822, "300 K": 0.902, "400 K": 1.01, "500 K": 1.07, "600 K": 1.11}}, "dielectric_response": {"method": "Perturbation theory in r²SCAN+rVV10 by our DFT code, on a shifted 2×2×2 mesh, with the ions' part from the harmonic modes at Γ. One soft mode can dominate that part in a cell.", "known_error": "These weren't themselves checked against measurements. In 356 oxide cells both constants were a median 2% above those of a method in VASP, whose static constant erred by about 25% against measured oxides. That one was 1.6 to 1.8 times too high for five of nine films with much La or Zr, and only 0.4 to 0.6 of the four highest measured constants, those of Nb₂O₅, SrTa₂O₆, LaLuO₃ and a bismuth borate.", "electronic_dielectric_constant": 3.44, "static_dielectric_constant": 11.7, "mean_born_charges_e": {"Al": 2.86, "Hf": 4.4, "N": -2.4, "O": -2.0, "Si": 3.32}}, "run_times": ["r²SCAN+rVV10 relaxation, perturbation theory with a field and Allen–Feldman sums in our DFT code (100 atoms): 511 s on 16 vCPUs (AMD EPYC)."]}